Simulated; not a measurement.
{"formula": "Sc2Ni", "space_group": "C2/m", "property": "plasma frequency and Fermi velocity", "method": {"name": "r²SCAN", "program": "The DFT code and BoltzTraP2 26.3.1", "known_error": "In our tests on 28 metals, its plasma frequencies missed the measured ones by 13% in the median and were mostly too high, most of all in the magnets Fe and FeSn, at 1.7 and 2.6 times the measured."}, "notes": ["BoltzTraP2 interpolated the bands from 457 irreducible k-points. The sums over the Fermi surface are at 300 K, without spin–orbit coupling. The plasma frequency is Drude's, unscreened. All electrons are taken to have one mean free path λ, which isn't calculated. Correlations that make electrons heavier are left out.", "These are the figures of the magnetic order that is given, and can change much with that order."], "caution": "The crystal's structure or ground state is in some doubt; see the notes after the results.", "values": {"plasma_frequency_eV": 2.61, "rms_fermi_velocity_1e5_m_per_s": 2.64, "resistivity_times_mean_free_path_1e-16_ohm_m2": 20.6, "lowest_plasma_frequency_eV": 1.77, "highest_plasma_frequency_eV": 3.37, "resistivity_times_mean_free_path_along_best_axis_1e-16_ohm_m2": 13.2, "resistivity_times_mean_free_path_along_worst_axis_1e-16_ohm_m2": 40.0, "spin_polarisation_of_current_percent": 27}, "structure": {"cell": {"a": 11.407, "b": 3.357, "c": 7.311, "beta": 124.48}, "sites": [["Sc", "4i", 0.091, 0, 0.3877], ["Sc", "4i", 0.3375, 0, 0.9297], ["Ni", "4i", 0.3739, 0, 0.3159]], "relaxed_in": "r²SCAN", "starting_structure": "a calculated one from the Alexandria database"}, "ground_state": {"method": "r²SCAN", "program": "dft", "energy_above_hull_meV_per_atom": 18, "magnetic_order": "ferromagnetic", "kind_of_order_is_decided_in_this_method": false}, "notes_on_the_results": {"notes": ["The plasma frequency is 3.37 eV along b, 2.43 at 16° from a and 1.77 at 16° from the normal to the ab plane, with a root mean square of 2.61.", "The resistivity times λ is 13.2 × 10⁻¹⁶ Ω m² along b, 22.3 at 17° from the normal to the bc plane and 40.0 at 17° from c, with a harmonic mean of 20.6.", "The mean plasma frequency is 2.08 eV for the majority spin and 1.58 eV for the minority spin, which add in squares. In these sums the two spins have 0.48 and 0.24 states per eV and atom, with root-mean-square velocities of 2.58 and 2.76 × 10⁵ m/s. With one relaxation time, the current's spin polarisation is 27%, in favour of the majority spin.", "The remaining notes are on the crystal's structure and ground state.", "The crystal lies 18 meV per atom above another structure of this formula, one built by analogy with a form of Sc₂Pt, in space group Pnma.", "The magnetic order is undecided, since a rougher run with opposed spins, which are slight within the atomic spheres, ended near or below parallel spins and wasn't followed up. DFT often gives a metal weak moments that the real one lacks, so this one's may not be real."]}, "run_times": {"this_property": ["r²SCAN single point with band energies, 3 runs (6 atoms, 756 k-points, spin-polarised): from 25 s (bands at 457 k-points) to 35 s (bands at 184 k-points) on 16 vCPUs, summing to 85 s.", "BoltzTraP2, band interpolation and Boltzmann transport, 2 runs (6 atoms, 11 bands): 6 s (457 irreducible k-points) and 7 s (184 irreducible k-points) on 4 vCPUs (Intel Xeon).", "Together these used 24 vCPU-minutes."]}}